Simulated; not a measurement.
{"formula": "RaMnCl5", "space_group": "Cc", "property": "effective masses", "method": {"name": "r²SCAN+U+rVV10 without spin–orbit coupling or phonons, as the bare bands' conductivity masses, averaged over each edge's carriers at 300 K", "program": "The DFT code and BoltzTraP2 26.3.1"}, "notes": ["A carrier's mass is the harmonic mean over directions.", "The distance to the next band is the least at one k-point, among the states within 0.1 eV of the edge.", "The moments are held in their order, which a real crystal may have lost at 300 K. Another order, even of nearly the same energy, can halve or double a heavy mass.", "Values are capped at 50 mₑ. A heavier mass is only rough, and the interpolation's noise can make it far too light.", "These masses can depend strongly on the U, and with the same U two codes differed by a quarter in one of our tests. Real carriers in such a crystal may hop as small polarons, which are left out.", "The remaining notes are on the crystal's structure and ground state.", "Nearly all the compounds of Ra from which the hull is built are copies of like elements' compounds, so a missing competing phase is likelier than usual.", "In our tests on five chlorides and bromides, the gap in r²SCAN with a U was up to 1.5 eV too narrow.", "r²SCAN+U+rVV10 can choose the wrong magnetic order, or give one to a crystal that really has none."], "caution": "Some of these results are doubtful; see the notes after them.", "structure": {"cell": {"a": 10.996, "b": 6.549, "c": 11.222, "beta": 117.66}, "sites": [["Ra", "4a", 0, 0.0226, 0], ["Mn", "4a", -0.0007, 0.4976, 0.2621], ["Cl", "4a", 0.1319, 0.2105, 0.3047], ["Cl", "4a", 0.1883, 0.3008, 0.8541], ["Cl", "4a", 0.3126, 0.1992, 0.639], ["Cl", "4a", 0.3689, 0.2888, 0.1927], ["Cl", "4a", 0.4952, 0.0249, 0.9869]], "relaxed_in": "r²SCAN+U+rVV10 (U = 1.7 eV on Mn)", "starting_structure": "a guess, made by putting other elements into another crystal's structure, with its cell estimated from like compounds, by learned potentials and a fit to DFT's volumes"}, "values": {"electron_mass_mₑ": 4.1, "electron_masses_by_direction_mₑ": {"along b": 1.4, "at 10° from the normal to the bc plane": "over 50", "at 10° from c": "over 50"}, "electron_density_of_states_mass_mₑ": 9.3, "effective_density_of_conduction_states_at_300_K_per_cm3": 7.1e+20, "distance_to_the_next_conduction_band_of_its_spin_eV": 0.0, "hole_mass_mₑ": 3.9, "hole_masses_by_direction_mₑ": {"at 5° from [10−1]": 1.5, "at 6° from [101]": 12, "along b": 45}, "hole_density_of_states_mass_mₑ": 9.3, "effective_density_of_valence_states_at_300_K_per_cm3": 7.1e+20, "distance_to_the_next_valence_band_of_its_spin_eV": 0.0}, "ground_state": {"method": "r²SCAN+U+rVV10", "program": "dft", "energy_above_hull_meV_per_atom": 0, "magnetic_order": "antiferromagnetic"}, "notes_on_the_results": {"notes": ["Electrons: 1.38 mₑ along b, 300 at 10° from the normal to the bc plane and 730 at 10° from c, with a harmonic mean of 4.12. Their density-of-states mass, with all bands and valleys, is 9.29 mₑ. At the edge's own wavevector, the next band of its spin lies 0.01 eV higher. Among the states within 0.1 eV of the edge, that vertical distance falls to zero.", "The gap of these bands, 1.42 eV, is well under HSE06's, 2.46, but HSE06 can overstate the gaps of such compounds, so either may be the nearer.", "The magnetic cell is twice as large as the crystal's primitive cell. That folds the bands, so the next band can be the same one, brought from another wavevector."], "on_the_method": {"known_error": "We have no test on magnets or on bands as narrow as its electrons' and holes', whose masses depend strongly on the functional and the U, and whose real carriers often hop as small polarons."}}, "run_times": {"this_property": ["r²SCAN+U+rVV10 single point with band energies, 9 runs (28 atoms, 60 k-points, spin-polarised): from 2.7 min (bands at 1 k-point) to 20 min (bands at 263 k-points) on 16 vCPUs, summing to 88 min.", "BoltzTraP2, band interpolation and Boltzmann transport (28 atoms, 24 bands, 505 irreducible k-points): 25 s on 4 vCPUs (AMD EPYC).", "Together these used 24 vCPU-hours."]}}